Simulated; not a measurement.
{"formula": "Ag2MgGaF7", "space_group": "Imma", "property": "surface energy and band edges", "of": {"face": "(1 1 0)", "terminations": ["half a plane of F, with F at 0.31 Å and F at 0.93 Å beneath it as cut", "half a plane of F, with F at 0.31 Å and F at 0.93 Å beneath it as cut"]}, "method": {"name": "r²SCAN on a slab, with HSE06 for the band edges that are marked so", "program": "dft", "known_error": "In our tests on ten faces, ionisation energies were on average 0.4 eV off in HSE06 and 0.8 in r²SCAN, and up to 1.1 and 1.7 too low (MgO), and seven faces' affinities 0.3 and 0.4 eV off on average, and up to 0.9 and 1.2; the surface energy is untested."}, "notes": ["The band edges are the crystal's own, and leave out the face's states in the gap, which either side may hold.", "The cut leaves half of one plane on each side, and a face that ends in a whole plane can have very different values.", "The cut breaks 8.3 Ag–F (2.44 to 2.61 Å), 4.2 Ga–F (1.88 Å) and 2.1 Mg–F (1.96 Å) bonds per nm², besides 2.1 Ag–F (2.81 Å) contacts, for the two new faces together.", "The slab's two sides end in the same planes, but their atoms may lie differently, so its energy and stress are their means, and any pair of numbers has one for each.", "The slab is bare and stoichiometric. A learned potential (PET-OMat) chose its cut and starting positions, from which r²SCAN relaxed it, with its middle held. A reconstruction may have been missed.", "The remaining notes are on the crystal's structure and ground state.", "r²SCAN puts Cu's and Ag's filled d levels too high, so such a compound's gap is typically 1 to 2 eV too narrow, and can close."], "caution": "Some of these results are doubtful; see the notes after them.", "values": {"mean_surface_energy_J_per_m2": 0.65, "ionisation_energy_eV": [6.78, 6.8], "electron_affinity_eV": [4.56, 4.59], "ionisation_energy_hse06_eV": [7.92, 7.94], "electron_affinity_hse06_eV": [4.11, 4.13], "filled_surface_states_above_valence_top_eV": 0.42, "mean_tensile_surface_stress_averaged_over_directions_N_per_m": 1.0, "outer_atoms_move_out_from_slab_middle_A": [{"F": -0.16}, {"F": -0.17}]}, "structure": {"cell": {"a": 7.255, "b": 10.188, "c": 7.671}, "sites": [["Ag", "4a", 0, 0, 0], ["Ag", "4c", 0.25, 0.25, 0.25], ["Mg", "4d", 0.25, 0.25, 0.75], ["Ga", "4b", 0, 0, 0.5], ["F", "4e", 0, 0.25, 0.8454], ["F", "8h", 0, 0.0919, 0.2831], ["F", "16j", 0.1882, 0.1141, 0.5744]], "relaxed_in": "r²SCAN", "starting_structure": "a calculated one from the Materials Cloud three-dimensional crystals database, as copied in the data set Massive Atomic Diversity", "slab": {"atoms": 132, "thickness_A": 17.7, "surface_cell": {"a": 7.34, "b": 13.1, "gamma": 93.0}}}, "ground_state": {"method": "r²SCAN", "program": "dft", "energy_above_hull_meV_per_atom": 0, "magnetic_order": "none"}, "notes_on_the_results": {"notes": ["Relaxing moves F atoms by up to 1.1 Å, so the values are of a face that has rearranged, and may no longer end as it was cut."]}, "run_times": {"this_property": ["The learned potential PET-OMat, first guess at the structure, which DFT may not use (22 atoms): 13 s on 4 vCPUs (AMD EPYC).", "The learned potential PET-OMat, screening and relaxations of candidate slabs, 4 runs (at most 128 atoms): from 2.4 min (1 face) to 13 min (13 faces) on 16 vCPUs (AMD EPYC), summing to 23 min.", "r²SCAN single point, 20 runs: from 11 s (44 atoms, 24 k-points) to 10 min (132 atoms, 40 k-points, cell with vacuum) on 16 vCPUs (AMD EPYC), summing to 47 min.", "r²SCAN single point, 2 runs (22 atoms): 15 s (45 k-points) and 34 s (90 k-points) on 4 vCPUs (AMD EPYC).", "r²SCAN relaxation in a fixed cell, 4 runs (cell with vacuum): from 75 s (88 atoms, 6 k-points, 8 steps) to 3.5 min (132 atoms, 6 k-points, 8 steps) on 16 vCPUs (AMD EPYC), summing to 8.8 min.", "r²SCAN single point with band energies, 2 runs (cell with vacuum): 3.8 min (132 atoms, 6 k-points, bands at 17 k-points) and 7.9 min (176 atoms, 9 k-points, bands at 15 k-points) on 16 vCPUs (AMD EPYC).", "r²SCAN single point with band energies, 2 runs (22 atoms, bands at 1 k-point): 11 s (3×3×3 k-mesh) and 13 s (45 k-points) on 4 vCPUs (AMD EPYC).", "HSE06 single point with band energies (22 atoms, 45 k-points, bands at 1 k-point): 37 s on 16 vCPUs (AMD EPYC).", "HSE06 single point, 2 runs (2 k-points, cell with vacuum): 2.1 min (88 atoms) and 2.2 min (110 atoms) on 16 vCPUs (AMD EPYC).", "Together these used 26 vCPU-hours.", "These runs were for 6 cuts of its faces together."]}}